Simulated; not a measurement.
{"formula": "Sr5LaMg6", "space_group": "Immm", "property": "electric field gradients and quadrupole couplings", "method": {"name": "r²SCAN", "program": "dft", "known_error": "In our tests on 74 crystals, 83 quadrupole couplings of various elements lay typically 10% from the measured ones, and within 25% four times in five, though small ones can be far off."}, "notes": ["The gradients are for atoms at rest. Vzz is the tensor's principal value of largest size. A coupling is the size of eQVzz/h, for the isotope's tabulated quadrupole moment Q (Stone, IAEA, INDC(NDS)-0833, 2021). A site's number counts its element's sites in the structure's order."], "caution": "Some of these results are doubtful; see the notes after them.", "values": {"sites": {"Sr1": {"Vzz_1e21_V_per_m2": -2.37, "asymmetry": 0.1, "isotope": "87Sr", "quadrupole_coupling_size_MHz": 17.4, "highest_NQR_line_MHz": 2.9}, "Sr2": {"Vzz_1e21_V_per_m2": 1.59, "asymmetry": 0.02, "isotope": "87Sr", "quadrupole_coupling_size_MHz": 11.7, "highest_NQR_line_MHz": 1.95}, "Sr3": {"Vzz_1e21_V_per_m2": 0.24, "asymmetry": 0.02, "isotope": "87Sr", "quadrupole_coupling_size_MHz": 1.76, "highest_NQR_line_MHz": 0.294}, "La": {"Vzz_1e21_V_per_m2": -1.31, "asymmetry": 0.85, "Vzz_axis": "along c", "isotope": "139La", "quadrupole_coupling_size_MHz": 6.54, "highest_NQR_line_MHz": 1.29}, "Mg1": {"Vzz_1e21_V_per_m2": 0.24, "asymmetry": 0.25, "isotope": "25Mg", "quadrupole_coupling_size_MHz": 1.16, "highest_NQR_line_MHz": 0.343}, "Mg2": {"Vzz_1e21_V_per_m2": -0.21, "asymmetry": 0.12, "isotope": "25Mg", "quadrupole_coupling_size_MHz": 1.02, "highest_NQR_line_MHz": 0.305}}}, "structure": {"cell": {"a": 5.901, "b": 8.275, "c": 17.678}, "sites": [["Sr", "2a", 0, 0, 0], ["Sr", "4i", 0, 0, 0.3296], ["Sr", "4j", 0.5, 0, 0.1637], ["La", "2d", 0.5, 0, 0.5], ["Mg", "4h", 0, 0.2297, 0.5], ["Mg", "8l", 0, 0.2626, 0.1625]], "relaxed_in": "r²SCAN", "starting_structure": "a calculated one from the Alexandria database"}, "ground_state": {"method": "r²SCAN", "program": "dft", "energy_above_hull_meV_per_atom": 41, "magnetic_order": "none"}, "notes_on_the_results": {"notes": ["At Sr1, Sr2, Sr3, Mg1 and Mg2, a coarser mesh of k-points may change the gradient by up to a quarter, or by 0.04 × 10²¹ V/m² where it is small.", "Where the asymmetry is near 1, Vzz's sign and axis say little."]}, "run_times": {"this_property": ["r²SCAN single point with electric field gradients (12 atoms, 480 k-points): 18 s on 16 vCPUs (AMD EPYC).", "r²SCAN single point with electric field gradients (12 atoms, 192 k-points): 31 s on 4 vCPUs (AMD EPYC).", "Together these used 6.9 vCPU-minutes."]}}